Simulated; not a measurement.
{"formula": "Ca2BeMnO5", "space_group": "Cmc2_1", "property": "band gap", "method": {"name": "HSE06, without phonons or spin–orbit coupling", "program": "dft", "known_error": "In our tests on 44 magnetic insulators of 3d metals, HSE06 missed the measured gap, mostly an edge of absorption, by 0.7 eV on average, and was usually too wide."}, "notes": ["The least direct gap is taken within one spin.", "HSE06's band edges were sought on its k-mesh, at points where the ground state's bands lie at or near their edges, and where its own levels pointed to a narrower gap. So a place that symmetry doesn't fix is usually taken from those bands, and is only rough.", "Excitations within a partly filled d shell can absorb light far below this gap.", "Coordinates of k are in the reciprocal axes of the conventional cell.", "The remaining notes are on the crystal's structure and ground state.", "r²SCAN+U can choose the wrong magnetic order, or give one to a crystal that really has none."], "structure": {"cell": {"a": 2.999, "b": 13.004, "c": 9.825}, "sites": [["Ca", "4a", 0, 0.0965, 0], ["Ca", "4a", 0, 0.129, 0.3485], ["Be", "4a", 0, 0.44, 0.2364], ["Mn", "4a", 0, 0.2062, 0.643], ["O", "4a", 0, 0.0568, 0.6519], ["O", "4a", 0, 0.2867, 0.0146], ["O", "4a", 0, 0.3103, 0.2683], ["O", "4a", 0, 0.3464, 0.6646], ["O", "4a", 0, 0.4972, 0.3756]], "relaxed_in": "r²SCAN+U (U = 1.7 eV on Mn)", "starting_structure": "a calculated one from the Alexandria database"}, "values": {"band_gap_eV": 2.93, "gap_type": "indirect", "valence_top_at": "zone-boundary point k = (0, 1, 0)", "conduction_bottom_at": "near k = (0.31, 1, 0)", "least_direct_gap_eV": 3.35, "least_direct_gap_at": "near k = (0.31, 1, 0)", "sizes_of_the_largest_moments_within_atomic_spheres_μB": {"Mn": 2.62}}, "ground_state": {"method": "r²SCAN+U", "program": "dft", "energy_above_hull_meV_per_atom": 66, "band_gap_eV": 1.72, "magnetic_order": "ferromagnetic"}, "notes_on_the_results": {"notes": ["Both edges belong to the majority spin."]}, "run_times": {"this_property": ["HSE06 single point with band energies (18 atoms, 81 k-points, bands at 7 k-points, spin-polarised): 86 s on 16 vCPUs (Intel Xeon)."]}}